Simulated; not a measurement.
{"formula": "Sr3Rh4Si4", "space_group": "I-43m", "property": "optical response and colour of a metal", "method": {"name": "r²SCAN", "program": "dft", "known_error": "In our tests on 21 metals, its reflectance near 633 nm missed the measured one by 4 percentage points in the median, but by 19 to 28 in copper, TiN and AuAl₂, and in an earlier test by 38 in VN."}, "notes": ["The spectrum is that of independent particles, without local fields or spin–orbit coupling. The free electrons' damping isn't calculated, but taken as 0.1 eV. The transitions between bands are smeared by 0.1 eV, and their lifetimes, which would smooth peaks and dips, are left out.", "A reflectance is a flat surface's at normal incidence, and the colour is that of its mirror reflection in daylight. They and ε are means over polarisations. The film is free-standing and has that mean ε, and the sunlight is AM1.5G. The sphere is far smaller than the wavelength, and a value for a range is a mean over photon energy.", "The lowest plasmon is taken as the first energy at which ε₁ rises through zero with an ε₂ under 2, or under 5 if that zero is sharp. The strongest peak of energy loss can lie far higher. Over 8 eV ε₁ often grazes zero, so the plasmon can be many eV wide, and another zero could have counted. Its energy hasn't been tested against measurement."], "structure": {"cell": {"a": 7.562}, "sites": [["Sr", "6b", 0, 0.5, 0.5], ["Rh", "8c", 0.1374, 0.1374, 0.1374], ["Si", "8c", 0.3177, 0.3177, 0.3177]], "relaxed_in": "r²SCAN", "starting_structure": "a calculated one from the Alexandria database"}, "values": {"unscreened_plasma_energy_of_free_electrons_eV": 2.18, "lowest_plasmon_eV": 14.22, "interband_onset_eV": null, "reflectance_percent": {"450 nm": 41, "550 nm": 39, "633 nm": 47, "650 nm": 46}, "permittivity_at_633_nm": {"ε1": -0.33, "ε2": 13}, "interband_ε2": {"0.5 eV": 79, "0.75 eV": 59, "1 eV": 43, "1.25 eV": 21, "1.5 eV": 13, "2 eV": 13, "3 eV": 9.6, "5 eV": 6.7}, "plasmonic_quality_−ε1/ε2_at_633_nm": 0.03, "colour_CIELAB": {"L*": 71, "a*": 6, "b*": 2, "C*": 7}, "sunlight_absorbed_by_an_opaque_piece_percent": 46, "daylight_through_a_10_nm_film_percent": 40, "absorption_of_a_small_sphere_in_water_um2_per_um3": {"400 to 700 nm": 22, "700 to 1350 nm": 8.1}, "mean_interband_ε2_from_800_to_2500_nm": 42}, "ground_state": {"method": "r²SCAN", "program": "dft", "energy_above_hull_meV_per_atom": 43, "magnetic_order": "none"}, "notes_on_the_results": {"notes": ["The mean ε₁ first rises through zero at 0.19 eV, but with an ε₂ of 126 that is too damped to count as a plasmon. The lowest zero that is sharp, or has little loss, is the plasmon at 14.22 eV.", "Up to 8 eV, the mean ε₂ of the transitions between bands has local peaks of 8.4 at 4.6 eV and 7.2 at 5.6 eV. It is already over 1 at 0.3 eV, the lowest energy that is looked at, so no onset is given. A clear window, in which it stays under 1 just above the plasmon, is looked for only where the plasmon lies under 5 eV.", "The absorption of a small sphere of it in water has no strong, clear peak between 0.5 and 5 eV, but rises to 66 μm² per μm³ by 5 eV. The sphere's plasmon needs ε₁ near −3.5 and a small ε₂."]}, "run_times": {"this_property": ["r²SCAN single point with independent-particle optics (11 atoms, 7×7×7 k-mesh, 156 bands, k·p interpolation between the k-points): 68 s on 4 vCPUs (AMD EPYC)."]}}